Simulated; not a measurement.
{"formula": "AgB3O5", "space_group": "Pna2_1", "property": "Seebeck coefficient against doping and temperature", "of": {"carriers": "electrons"}, "method": {"name": "Boltzmann equation at a constant relaxation time, on r²SCAN's bands with spin–orbit coupling", "program": "The DFT code and BoltzTraP2 26.3.1", "known_error": "In our only tests with gaps over 1 eV in r²SCAN, on three oxides and TiCoSb, whose gaps reach 2.2 eV, it fell short of all 14 measured coefficients, typically by a third. Our checks add no k-points between the lines that a note describes, so a value can occasionally be off by several times what they show, above all where many bands cross near an edge, as in a supercell."}, "notes": ["Each mass is that of one parabolic band with as many electrons and the same conductivity or Seebeck coefficient.", "The values without an axis are for grains of all orientations side by side.", "While one sign of carrier conducts, the coefficient depends on how the relaxation time changes with energy, and not on its length. The second set of values has scattering in proportion to the density of states, which in doped crystals missed measurements by more, nearly always falling short, and sometimes had the wrong sign.", "The highest power factor is sought among the dopings of 10¹⁷ to 10²¹ per cm³ that give the coefficient the carriers' own sign, and leave the Fermi level within 0.5 eV of the gap.", "Doping only moves the Fermi level in the static crystal's bands, which is crude at 10²¹ per cm³. Phonon drag and polarons are left out, and whether the crystal can be so doped or so heated isn't calculated.", "The remaining notes are on the crystal's structure and ground state.", "r²SCAN puts Cu's and Ag's filled d levels too high, so such a compound's gap is typically 0.8 to 1.5 eV too narrow, and can close."], "structure": {"cell": {"a": 10.349, "b": 8.317, "c": 3.874}, "sites": [["Ag", "4a", 0.0776, 0.0877, 0], ["B", "4a", 0.028, 0.3981, 0.4226], ["B", "4a", 0.1636, 0.7447, 0.1554], ["B", "4a", 0.1861, 0.4584, 0.9647], ["O", "4a", 0.035, 0.7448, 0.0617], ["O", "4a", 0.0727, 0.5072, 0.7214], ["O", "4a", 0.1324, 0.3518, 0.2137], ["O", "4a", 0.2058, 0.8882, 0.2849], ["O", "4a", 0.2352, 0.6095, 0.1166]], "relaxed_in": "r²SCAN", "starting_structure": "a calculated one from the Materials Project"}, "values": {"net_doping_per_cm3": [1e+18, 1e+19, 1e+20, 1e+21], "seebeck_coefficient_microvolt_per_K": {"300 K": [-481, -286, -116, -28], "600 K": [-575, -378, -192, -61], "900 K": [-633, -435, -244, -91]}, "seebeck_coefficient_with_scattering_by_density_of_states_microvolt_per_K": {"300 K": [-431, -237, -75, 14], "600 K": [-517, -320, -135, -3], "900 K": [-569, -371, -180, -36]}, "seebeck_coefficient_by_axis_microvolt_per_K": {"a": {"300 K": [-478, -284, -113, null], "600 K": [-566, -369, -180, null], "900 K": [-611, -413, -219, null]}, "b": {"300 K": [-478, -283, -112, -2], "600 K": [-565, -368, -179, -13], "900 K": [-609, -410, -216, -28]}, "c": {"300 K": [-485, -290, -122, -47], "600 K": [-589, -392, -207, -92], "900 K": [-659, -462, -272, -127]}}, "conductivity_over_relaxation_time_1e18_per_ohm_m_s": {"300 K": [0.03, 0.29, 2.8, 18], "600 K": [0.027, 0.26, 2.5, 17], "900 K": [0.023, 0.23, 2.2, 16]}, "conductivity_over_relaxation_time_by_axis_1e18_per_ohm_m_s": {"a": {"300 K": [0.025, 0.25, 2.3, null], "600 K": [0.021, 0.21, 2.0, null], "900 K": [0.017, 0.17, 1.6, null]}, "b": {"300 K": [0.028, 0.28, 2.6, 13], "600 K": [0.024, 0.24, 2.2, 11], "900 K": [0.019, 0.19, 1.8, 9.2]}, "c": {"300 K": [0.036, 0.36, 3.5, 30], "600 K": [0.034, 0.34, 3.3, 30], "900 K": [0.032, 0.32, 3.2, 29]}}, "fermi_level_above_the_conduction_band_bottom_eV": {"300 K": [-0.08, -0.02, 0.07, 0.31], "600 K": [-0.22, -0.1, 0.04, 0.29], "900 K": [-0.38, -0.2, -0.01, 0.27]}, "conductivity_mass_in_electron_masses": {"300 K": [0.95, 0.96, 1.0, 1.5], "600 K": [1.1, 1.1, 1.1, 1.7], "900 K": [1.2, 1.2, 1.3, 1.8]}, "seebeck_mass_in_electron_masses": {"300 K": [0.91, 0.91, 0.93, 0.95], "600 K": [0.94, 0.95, 0.96, 1.0], "900 K": [0.98, 0.99, 1.0, 1.1]}, "highest_power_factor_over_relaxation_time_1e10_W_per_m_K2_s": {"300 K": 3.8, "600 K": 9.8, "900 K": 16}, "doping_at_that_power_factor_per_cm3": {"300 K": 8e+19, "600 K": 2e+20, "900 K": 3e+20}, "seebeck_coefficient_at_that_power_factor_microvolt_per_K": {"300 K": -133, "600 K": -143, "900 K": -156}, "gap_of_these_bands_eV": 2.66}, "ground_state": {"method": "r²SCAN", "program": "dft", "energy_above_hull_meV_per_atom": 7, "magnetic_order": "none"}, "notes_on_the_results": {"notes": ["The bands have a gap of 2.66 eV, against a gap of 2.71 eV without spin–orbit coupling.", "Within 0.3 eV of their bottom, the conduction bands have minima at Γ (one valley) and at the zone-boundary point k = (0.5, 0, 0) (one valley, in one spin–orbit branch, 0.25 eV higher). Here k is in the reciprocal axes of the conventional cell. Valleys with a barrier of under 15 meV between them count as one. Where the coupling parts the spins, a valley that is named for a point may lie beside it. Where two bands cross, the interpolation can make the crossing look like a valley.", "The sums count the calculated bands' states within 1.2 eV of the band edges, with BoltzTraP2's limit on the Fermi function's argument (fd._FD_XMAX) set to 60. For the second set, our script finds the mean squared velocity at each energy in bins of 0.005 meV, on up to eight randomly shifted k-meshes.", "BoltzTraP2 interpolated the bands from 175 k-points that symmetry leaves distinct, and misses further points near the edges by about 2 meV. The crystal's lattice planes lie up to 10.3 Å apart, so each k-point near a band edge was put on a line of 12 across the zone, at right angles to those planes. As a check, the sums were repeated with lines of half as many, and with a Fourier series that is smoother from one line to the next, each time with other random shifts. That changes the given tables of Seebeck coefficients and conductivities by 3% or less, with a coefficient's size taken as at least 86 μV/K and at most 500. Any that it changes by over 5%, or doesn't give, is null, as is an axis's coefficient wherever its conductivity is. So is any mass or power factor that rests on one, or itself changes by over 10%, or whose best doping isn't settled.", "The remaining notes are on the crystal's structure and ground state.", "The crystal lies 7 meV per atom above another structure of this formula, one built by analogy with a form of LiB₃O₅, in space group Pna2_1 too but 11% larger in volume."]}, "run_times": {"this_property": ["r²SCAN+SOC single point with band energies, 2 runs (36 atoms, 36 k-points): 46 s (bands at 30 k-points) and 83 s (bands at 69 k-points) on 16 vCPUs (AMD EPYC).", "r²SCAN+SOC single point with band energies (36 atoms, 36 k-points, bands at 122 k-points): 5.3 min on 16 vCPUs (Intel Xeon).", "BoltzTraP2, band interpolation and Boltzmann transport, 3 runs (36 atoms, 32 bands): from 25 s (94 irreducible k-points) to 28 s (175 irreducible k-points) on 4 vCPUs (Intel Xeon), summing to 81 s.", "BoltzTraP2, band interpolation and search for valleys (36 atoms, 32 bands, 59 irreducible k-points): 3 s on 4 vCPUs (AMD EPYC).", "Together these used 2.1 vCPU-hours."]}}